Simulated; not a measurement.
{"step": "Al(CH3)2I* → Al(CH3)2* + I*", "face": "Mo(111)", "about": "Part of a network of reactions for the thermal atomic layer deposition of Mo on itself. The slab was cut from the crystal at rev-vdW-DF2's lattice (a = 3.149 Å), and is 9.7 Å thick, with its lowest 50% of atoms held. In rev-vdW-DF2 its surface energy is 8% above that of the lowest face that was tried, (110). In rev-vdW-DF2's tests of this slab with Cl, CO and an adatom, a finer k-mesh than the energies' moved an energy of adsorption by up to 0.03 eV (1.5%), a wider cell (where the site was the same) by 0.010 eV (0.6%), and more held layers by 0.06 eV (3.7%), where the percentages are of those energies' mean size.", "method": "Plane-wave PAW DFT in our DFT code. rev-vdW-DF2 made the structures and vibrations, from starts that learned potentials proposed, and r²SCAN+rVV10, optB88-vdW and RPBE are single points on those structures. optB88-vdW is close kin to rev-vdW-DF2, so their agreement shows little, and RPBE has no dispersion, so it binds large fragments too weakly. A star marks what is adsorbed. Each fragment is alone in its cell on a clean face, where a film that grows is crowded and rough. Energies are electronic, with no zero-point energy unless they say so. The slab is Mo84, with its lowest 42 atoms held, in a cell of 1.20 nm² by 27.5 Å, with a dipole correction. Its k-mesh is 2×2 shifted for structures and 3×3 shifted for energies, which are extrapolated from a Gaussian smearing of 0.2 eV. Each energy had a search for lower electronic states. rev-vdW-DF2's also tested for a magnet, and the other methods have spin only where it found one. Wavenumbers are with the slab held still, so by the reduced mass the stretch of a bond to one of its atoms is too low, by up to about half where that atom is much the lighter. Reactants and products are each at their lowest found, and apart, from runs that aren't among those timed here. Free molecules and solids were relaxed in rev-vdW-DF2 too, in cells and meshes of their own, and each method has one cutoff for them and the slab. Atoms count as bonded within 1.22 times the sum of their covalent radii plus 0.1 Å, and hollows of different stacking aren't told apart.", "search": "The learned potential PET-MAD began 18 scans and 40 guesses with the bonds half made, and refined the lowest, which it also tried at 24 other places. Another learned potential climbed from 32 copies of the lowest tops. DFT tried 2 of the lowest paths, and a lower one may exist. Moves between sites and conformers are taken to be faster than the step. One calculator jumped between all these structures, which is the likely cause of any warning on its trajectory's energy.", "known_errors": ["Against 15 barriers of small molecules on Ru, Rh, Ir and NiAl, derived from measurements (three are those of functionals that match molecular beams, one of them RPBE), the mean absolute error was 0.41 eV (46% of the mean size) in rev-vdW-DF2, 0.50 (55%) in r²SCAN+rVV10, 0.35 (39%) in optB88-vdW and 0.16 (18%) in RPBE. On average rev-vdW-DF2 put the 7 from the gas 0.56 eV (77%) too low, the 5 splittings on the surface 0.29 eV (31%) too low and the 3 recombinations 0.28 eV (22%) too high. In rev-vdW-DF2, 29 differences between them of over 0.2 eV (0.87 on average) were 58% off, and 86% had the right sign. So rev-vdW-DF2 missed our pass mark (0.2 eV and 25%, with differences under 50% off and 85% right in sign). RPBE met it. Trends between faces are barely tested. No measured case had a halogen, a precursor or a large ligand, or was on Mo or a silicide.", "In all 26 whole reactions that were checked against tabulated enthalpies (of metal halides, carbonyls and RuO₄), all four methods put the way from the gaseous precursor to the film too far uphill, by a mean 1.6 to 1.9 eV a molecule (47% to 57% of the mean size). Their spread doesn't show this error, and how it's shared among the steps is unknown.", "A random 162 steps were searched again on PET-MAD alone, about three times as hard and from another seed. In rev-vdW-DF2 its top was over 0.1 eV lower (about 14% of a typical barrier) in 24, and that much higher in 11. Only 10 of the lower ones were converged saddles that lead to the products, and those were at most 0.5 eV lower.", "As a test of the program alone, VASP made r²SCAN+rVV10 single points on the same structures for 1099 steps of smaller fragments without spin. Its barriers differed from our DFT code's by a mean 0.004 eV (0.6% of their mean size), and by at most 0.03."], "outcome": "The top is a saddle that was converged on DFT's forces, with a negative curvature along its mode. DFT relaxations from its two sides gave the structures before and after it. Those could stop at 0.05 eV/Å, so either may be a shelf and no true minimum.", "top_above_the_reactants_eV": {"rev-vdW-DF2": 0.08, "r²SCAN+rVV10": 0.1, "optB88-vdW": 0.05, "RPBE": 0.06, "range": "0.05 eV, of values near zero (0.05 eV without RPBE)"}, "top_above_the_free_molecule_eV": {"rev-vdW-DF2": -3.44, "r²SCAN+rVV10": -3.92, "optB88-vdW": -3.34, "RPBE": -2.24, "range": "1.68 eV, 52% of their mean size (0.58 eV without RPBE)", "signs": "agree"}, "reaction_energy_eV": {"rev-vdW-DF2": -0.49, "r²SCAN+rVV10": -0.56, "optB88-vdW": -0.46, "RPBE": -0.43, "range": "0.13 eV, 27% of their mean size (0.10 eV without RPBE)", "signs": "agree"}, "rates": {"about": "By transition-state theory, at kT/h over the highest in free energy of the top and the two sides, with no tunnelling, diffusion or count of equivalent paths. Where two fragments meet, a constant is per site, and is to be multiplied by both coverages. The adsorbate's atoms vibrate harmonically on a rigid slab, with imaginary modes and those under 50 cm⁻¹ raised to that, which understates the entropy of what is loosely bound.", "°C": [200, 300, 400], "forward": {"rev-vdW-DF2_zero_point_change_to_the_top_eV": 0.01, "rev-vdW-DF2_prefactor_over_the_top_at_300_°C_per_s": "1.4e+12", "log10_rate_constant_per_s": {"rev-vdW-DF2": [11.2, 11.4, 11.5], "r²SCAN+rVV10": [11.0, 11.2, 11.3], "optB88-vdW": [11.5, 11.6, 11.7], "RPBE": [11.5, 11.6, 11.7], "range": [0.5, 0.4, 0.4], "range_without_RPBE": [0.5, 0.4, 0.4]}}, "backward": {"rev-vdW-DF2_zero_point_change_to_the_top_eV": 0.01, "rev-vdW-DF2_prefactor_over_the_top_at_300_°C_per_s": "1.1e+12", "log10_rate_constant_per_s": {"rev-vdW-DF2": [6.0, 7.0, 7.8], "r²SCAN+rVV10": [4.9, 6.1, 7.0], "optB88-vdW": [6.5, 7.4, 8.1], "RPBE": [6.7, 7.7, 8.3], "range": [1.8, 1.6, 1.3], "range_without_RPBE": [1.6, 1.3, 1.1]}}, "from_the_gas": {"about": "Of an ideal gas that is trapped at every collision, and then either leaves or takes this step, on 15 sites a nm².", "collisions_per_site_and_s_at_10_Pa": [6000.0, 5400.0, 5000.0], "log10_chance_per_collision": {"rev-vdW-DF2": [0.0, 0.0, 0.0], "r²SCAN+rVV10": [0.0, 0.0, 0.0], "optB88-vdW": [0.0, 0.0, 0.0], "RPBE": [0.0, 0.0, 0.0], "range": [0.0, 0.0, 0.0], "range_without_RPBE": [0.0, 0.0, 0.0]}}}, "in_rev-vdW-DF2": {"apart": {"Al(CH3)2I*": "Al to 7 Mo; C to 1 Mo (×2); I to 1 Mo", "Al(CH3)2*": "Al to 7 Mo; C to 1 Mo (×2)", "I*": "I to 3 Mo"}, "along_the_path": {"before": {"eV_against_the_top_on_the_structures_mesh": -0.07, "parting_Al1–I10_Å": 3.16, "bonded": "Al to 7 Mo; C to 1 Mo (×2); I to 1 Mo"}, "top": {"eV_against_the_top_on_the_structures_mesh": 0.0, "parting_Al1–I10_Å": 3.9, "bonded": "Al to 7 Mo; C to 1 Mo (×2); I to 1 Mo"}, "after": {"eV_against_the_top_on_the_structures_mesh": -0.63, "parting_Al1–I10_Å": 4.94, "bonded": "Al to 7 Mo; C to 1 Mo (×2); I to 3 Mo"}}, "at_the_top": {"bonds_to_the_slab_Å": {"Al1–Mo(s)": [2.62, 2.69, 2.69, 2.87, 3.02, 3.11, 3.12], "C2–Mo(s)": [2.35], "C6–Mo(s)": [2.36], "I10–Mo(s)": [2.7]}, "own_bonds_Å": {"Al1–C2": 2.13, "Al1–C6": 2.13}, "bader_charge_e": -0.31, "bader_charges_e": {"Al1": 1.48, "C2": -0.72, "C6": -0.72, "I10": -0.48}, "work_function_eV": {"clean": 4.27, "with_it": 4.2}, "d_band_centre_of_the_bonded_atoms_when_clean_eV": -0.17, "largest_move_of_a_slab_atom_Å": 0.15, "wavenumbers_cm-1": "32i 16 112 121 123 141 179 198 204 243 286 312 445 450 507 555 602 638 1174 1186 1345 1359 1377 1388 2812 2814 2906 2910 2976 2977", "structure_Å": "Al1 0.00 0.00 1.04; C2 1.61 -0.62 2.30; H3 0.83 -1.00 3.00; H4 2.27 -1.50 2.20; H5 2.15 0.19 2.82; C6 -0.83 1.51 2.30; H7 -1.08 0.70 3.01; H8 -0.10 2.17 2.80; H9 -1.80 2.04 2.20; I10 -2.31 -2.69 2.67; Mo(s) -0.06 -0.08 -1.59; Mo(s) -2.56 0.38 -0.69; Mo(s) 1.62 1.86 -0.72; Mo(s) 0.75 -2.49 -0.70; Mo(s) -1.77 -2.05 0.10; Mo(s) -0.89 2.36 0.10; Mo(s) 2.47 -0.54 0.11"}}, "notes": ["No barrier was sought between the gas and its adsorbed state."], "run_times": ["a search for a fragment's poses with the learned potential PET-MAD (94 atoms): 589 s on 16 vCPUs (AMD EPYC).", "a search for a step's saddles with the learned potential PET-MAD (94 atoms): 634 s on 16 vCPUs (AMD EPYC).", "rev-vdW-DF2 search for a saddle and its ends in our DFT code, with the learned potential PET-MAD choosing the steps (94 atoms): 1,212 s on 16 vCPUs (AMD EPYC).", "rev-vdW-DF2 relaxation of a slab in our DFT code (84 atoms): 71 s on 16 vCPUs (Intel Xeon).", "rev-vdW-DF2 single point on a slab in our DFT code, with a search for lower electronic states, 3 runs (84 to 94 atoms): 73 to 595 s each on 16 vCPUs (AMD EPYC, Intel Xeon).", "r²SCAN+rVV10 single point on a slab in our DFT code, with a search for lower electronic states, 2 runs (84 to 94 atoms): 220 to 658 s each on 16 vCPUs (AMD EPYC, Intel Xeon).", "optB88-vdW single point on a slab in our DFT code, with a search for lower electronic states, 2 runs (84 to 94 atoms): 70 to 202 s each on 16 vCPUs (AMD EPYC, Intel Xeon).", "RPBE single point on a slab in our DFT code, with a search for lower electronic states, 2 runs (84 to 94 atoms): 80 to 135 s each on 16 vCPUs (AMD EPYC, Intel Xeon).", "searches for saddles and their ends with a learned potential, and not DFT (94 atoms): 30 s on one shared H100.", "rev-vdW-DF2 force constants of an adsorbate by finite differences in our DFT code, 2 runs (94 atoms): 755 to 953 s each on 16 vCPUs (AMD EPYC)."]}